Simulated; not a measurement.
{"formula": "Bi2Se3", "space_group": "R-3m", "property": "the elastic constants, and the bulk, shear and Young's moduli", "method": {"name": "small strains, starting from the crystal as relaxed in BLYP", "program": "our DFT code", "run_in": "BLYP", "as_run": ["Our DFT code strained the relaxed crystal, in BLYP."], "by_quantity": ["elastic constant C₁₁, elastic constant C₁₂, elastic constant C₁₃, elastic constant C₃₃, elastic constant C₄₄, elastic constant C₆₆: BLYP; from a calculation that gave no moduli"], "in_general": "The cell is strained slightly along each independent direction, its atoms are relaxed, and the elastic constants are read from the stresses, in the ground state's own method and magnetic order. The moduli are Hill's means for a dense polycrystal at 0 K. They say how a perfect crystal gives at first, and nothing of when it yields or breaks. Our DFT code, VASP or ABINIT gives the forces and stresses, and our own scripts fit the constants to them. Outside our DFT code they also relax the atoms, and they correct VASP's stress for its cutoff."}, "notes": ["Our DFT code strained the relaxed crystal, in BLYP."], "caution": "Some of these results are doubtful; see the notes after them.", "values": {"bulk_modulus_in_GPa": null, "shear_modulus_in_GPa": null, "Young's_modulus_in_GPa": null}, "structure": {"cell": {"a": 4.293, "c": 45.512}, "sites": [["Bi", "6c", 0, 0, 0.3772], ["Se", "3a", 0, 0, 0], ["Se", "6c", 0, 0, 0.2554]], "relaxed_in": "BLYP", "starting_structure": "a measured one from the Crystallography Open Database"}, "notes_on_the_results": {"notes": ["Elastic constants in GPa (atoms relaxed under strains of about 1%, x along a and y in the plane of a and b): C₁₁ = 41.0, C₁₂ = 9.6, C₁₃ = −0.2, C₃₃ = −0.3, C₄₄ = 0.2, C₁₄ = −0.1.", "No moduli are given, since the strain ε₃ costs too little to tell whether the crystal is mechanically stable."], "on_the_method": {"caveats": ["Its layers, chains or molecules are all but unbound in this functional, so its volume probably depends on where the relaxation stopped."]}}, "run_times": {"this_calculation": ["Our DFT code, BLYP relaxation in a fixed cell for the elastic constants, 4 runs (5 atoms, 256 k-points): from 15 s (4 steps) to 43 s (5 steps) on 16 vCPUs (Intel Xeon), summing to 1.9 min.", "Our DFT code, BLYP relaxation in a fixed cell for the elastic constants (5 atoms, 256 k-points, 1 step): 6 s on 4 vCPUs (Intel Xeon).", "Our DFT code, BLYP single point for the elastic constants (5 atoms, 256 k-points): 5 s on 4 vCPUs (Intel Xeon).", "Together these used 31 vCPU-minutes."]}}